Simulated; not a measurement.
{"film": "amorphous In–Zn oxide (In:Zn = 1:3)", "defect": "an oxygen vacancy", "method": "Plane-wave PAW DFT in VASP 6.6.1, with the potentials In_d, Ga_d_GW, Zn, O and H, at 450 eV, in a periodic amorphous cell of about 72 metal atoms, made self-consistent at the one k-point (¼, ¼, ¼). Each run begins with a rough one in PBEsol, which in a charged cell gives a BRMIX warning, as it starts from neutral atoms. Every run is a single point at a structure that r²SCAN relaxed in our DFT code, in a cell that a learned potential had quenched. A defect's structure is a minimum from a search about one site. It needn't be the lowest there, nor its charge the stable one. The cell has one defect for about 100 O, and a uniform background cancels any charge. Its O are matched to the perfect film's by the least movement, which also names any vacant site, and a distance from the defect is from the nearest of that site and its H. The O K edge is the absorption of X-rays by one O's 1s electron, in the dipole approximation, as the mean of three polarisations. The cell is made self-consistent, without spin, with a whole 1s electron or half of one taken from that O and from the cell, in the meta-GGA r²SCAN or LAK. With that density held, the empty levels are found at four special k-points. A line's energy is its level, plus the cost in total energy of the whole hole in the same functional, plus one constant for each method, which puts crystalline ZnO's highest peak at 537.6 eV, the median of seven published spectra, which span 1.1 eV. Lines are Gaussians, 1 eV wide at half height, and there are no vibrations or excitations of a second electron. Everything is for 528 to 548 eV. The edge is where the cross-section first reaches 0.25 Mb, the mean energy is weighted by it, and a peak is a maximum that stands out by 3% of the highest. An initial-state shift is the depth of r²SCAN's 1s level with no hole, less the mean in the perfect cell. For that, the levels of the half of the atoms that lie furthest from the defect are aligned with the perfect cell's. The O is the hydroxyl's, or at a vacancy the one within 4 Å whose level the vacancy changes most, up or down. It's compared with the O at the same site of the perfect film. A film's spectrum would be the mean over all its O. In, Ga and Zn count as bonded to O within 2.65, 2.35 and 2.5 Å, and to H within 2.45, 2.2 and 2.25, and H to O within 1.3.", "film's_making": "The film is modelled by 7 cubic, periodic and stoichiometric cells of 153 atoms, with no surface and no hydrogen of their own. A learned potential cooled each from a melt, at 30 K/ps from 1,900 to 700 K, at no pressure. Most compositions were cooled more slowly, but those like this one then tend to crystallise. 3 more of this film's cells were dropped for beginning to crystallise. r²SCAN relaxed the cells to zero pressure, though a cube keeps a shear stress of about 1 GPa, and aged them: it put a vacancy (neutral, and +2) or a proton at each O, or a hydride beside each metal atom, relaxed, undid that and relaxed again, and kept any form that was over 0.04 eV lower with no O–O or metal–metal bond. A wider search can still find lower ones. A sputtered or ALD film isn't made so, and its structure may differ.", "known_errors": "At three sites in r²SCAN with a whole hole, a 3×3×3 mesh in place of the four k-points changed the cross-section by 1% on average, and moved the edge and peaks by at most 0.1 eV, though a faint peak can come or go. No larger cell was tried, and no second code has repeated a spectrum.", "lab_check": "Six measured peaks of crystalline β-Ga₂O₃, In₂O₃ and Mg(OH)₂ were compared with our nearest ones. On the scale that we had fixed beforehand, from the highest peaks of ZnO and MgO, r²SCAN's with a whole hole were 1.0 eV off on average, or 30% of the peaks' spacing, which misses our bar of 15%. That matched different peaks of MgO, so after seeing the spectra we set the scale here on ZnO alone. On it the miss is 0.5 eV (15%) with a whole hole in either functional, which is no fresh test. Half a hole does as well on the oxides, but gives no separate first peak in the hydroxide. The heights weren't checked, and we found no measured spectrum of a film like these or of a defect.", "series": "O K edges: oxygen vacancies in amorphous In–Zn oxide (In:Zn = 1:3)", "cell": {"name": "cell 5, site 93", "atoms_with_no_defect": "In18 Zn54 O81", "side_Å": 12.4, "film's_density_g/cm³": 6.03}, "charge": "0", "metals_about_the_vacant_site_in_the_perfect_film": "In2Zn", "atoms_within_4_Å_of_the_defect_or_described_below,_by_their_numbers_in_this_cell,_xyz_in_Å": "the vacant site: 0.00 0.00 0.00; Zn 30: -0.95 -0.63 0.31; In 7: 1.62 0.64 0.83; In 0: -0.06 0.34 -2.05; O 113: -1.96 0.97 0.99; O 132: -0.20 -2.11 1.47; O 82: -1.75 -1.98 -1.01; O 121: 2.70 0.51 -0.93; O 86: -1.20 2.32 -1.60; O 115: 1.43 2.79 0.06; Zn 41: -0.99 1.66 2.55; O 79: 1.01 1.59 2.60; Zn 52: 2.50 -1.45 -1.72; O 103: 1.70 -2.90 -0.73; Zn 21: -2.83 1.89 -0.58; Zn 34: -0.40 3.44 -0.24; In 11: -0.31 -3.50 -0.30; O 80: 1.17 -1.18 -3.14; Zn 51: 1.53 -1.99 2.52; O 94: 3.00 -0.67 1.93; Zn 69: 2.34 2.31 -1.69; O 120: -1.66 -0.29 3.39; O 140: 1.12 1.72 -3.20; Zn 20: -3.19 -0.04 2.10; Zn 45: -2.81 -0.90 -2.48; O 128: -1.44 -0.01 -3.67", "about_this_form": ["In r²SCAN this form's highest filled level lies 0.3 to 0.7 eV under the conduction edge. "], "O": "atom 113", "is": "the most changed O within 4 Å", "neighbours_(and_how_many_O_each_metal_has)": "Zn at 1.94 Å (4 O), Zn at 1.96 Å (4 O), Zn at 2.01 Å (4 O), Zn at 2.01 Å (3 O)", "from_the_defect_Å": 2.4, "in_the_perfect_film": "Zn at 1.90 Å (4 O), Zn at 1.92 Å (4 O), Zn at 2.01 Å (4 O), Zn at 2.06 Å (5 O)", "moved_from_there_Å": 0.95, "initial-state_shift_in_r²SCAN_eV": 0.33, "of_which_the_change_from_the_perfect_film_eV": 0.43, "absorption_in_the_perfect_film": {"cross-section_in_Mb_at_every_0.5_eV_from_528_eV": {"r²SCAN, whole hole": "0.00 0.00 0.00 0.00 0.00 0.02 0.05 0.13 0.24 0.36 0.51 0.76 1.10 1.26 1.00 0.77 0.74 0.71 0.71 0.65 0.55 0.53 0.53 0.50 0.49 0.48 0.51 0.56 0.59 0.57 0.50 0.46 0.47 0.49 0.49 0.46 0.43 0.42 0.41 0.39 0.37", "r²SCAN, half a hole": "0.00 0.00 0.00 0.00 0.02 0.05 0.11 0.19 0.26 0.34 0.47 0.72 1.11 1.27 1.04 0.91 0.87 0.87 0.88 0.77 0.70 0.70 0.66 0.60 0.56 0.57 0.61 0.65 0.69 0.66 0.59 0.56 0.60 0.61 0.58 0.54 0.52 0.50 0.47 0.45 0.43", "LAK, whole hole": "0.00 0.00 0.00 0.00 0.00 0.02 0.07 0.15 0.26 0.38 0.55 0.81 1.13 1.20 0.90 0.72 0.73 0.69 0.68 0.61 0.51 0.50 0.51 0.48 0.47 0.46 0.49 0.54 0.56 0.55 0.49 0.44 0.44 0.47 0.47 0.45 0.42 0.41 0.40 0.38 0.37"}, "peaks_in_eV_(and_Mb)": {"r²SCAN, whole hole": "534.4 (1.27), 542.1 (0.59), 544.6 (0.49)", "r²SCAN, half a hole": "534.4 (1.27), 542.0 (0.69), 544.3 (0.61)", "LAK, whole hole": "534.3 (1.23), 542.2 (0.56), 544.8 (0.48)"}, "edge_eV": {"r²SCAN, whole hole": 532.03, "r²SCAN, half a hole": 531.94, "LAK, whole hole": 531.96}, "mean_energy_eV": {"r²SCAN, whole hole": 538.96, "r²SCAN, half a hole": 539.14, "LAK, whole hole": 538.91}}, "absorption_with_the_defect": {"cross-section_in_Mb_at_every_0.5_eV_from_528_eV": {"r²SCAN, whole hole": "0.00 0.00 0.00 0.00 0.00 0.03 0.12 0.22 0.25 0.29 0.48 0.83 1.13 1.22 1.12 0.87 0.68 0.62 0.63 0.69 0.65 0.54 0.51 0.52 0.50 0.46 0.46 0.49 0.50 0.51 0.53 0.54 0.51 0.43 0.38 0.40 0.44 0.47 0.45 0.42 0.42", "r²SCAN, half a hole": "0.00 0.00 0.00 0.01 0.04 0.11 0.20 0.23 0.23 0.32 0.52 0.84 1.14 1.24 1.24 1.08 0.84 0.70 0.75 0.82 0.75 0.70 0.71 0.66 0.57 0.52 0.55 0.57 0.58 0.61 0.66 0.66 0.55 0.46 0.47 0.52 0.55 0.53 0.49 0.48 0.48", "LAK, whole hole": "0.00 0.00 0.00 0.00 0.01 0.05 0.14 0.23 0.25 0.30 0.53 0.88 1.12 1.16 1.03 0.78 0.64 0.60 0.63 0.67 0.61 0.51 0.48 0.50 0.46 0.43 0.44 0.47 0.48 0.49 0.51 0.53 0.50 0.41 0.37 0.39 0.43 0.45 0.43 0.41 0.41"}, "peaks_in_eV_(and_Mb)": {"r²SCAN, whole hole": "534.5 (1.22), 537.6 (0.69), 543.5 (0.54), 546.5 (0.47)", "r²SCAN, half a hole": "534.8 (1.25), 537.4 (0.82), 543.2 (0.68), 546.1 (0.55)", "LAK, whole hole": "534.4 (1.17), 537.5 (0.67), 543.5 (0.53), 546.5 (0.45)"}, "edge_eV": {"r²SCAN, whole hole": 531.99, "r²SCAN, half a hole": 532.18, "LAK, whole hole": 532.1}, "mean_energy_eV": {"r²SCAN, whole hole": 538.87, "r²SCAN, half a hole": 538.96, "LAK, whole hole": 538.81}}, "change_from_the_perfect_film_eV": {"edge": {"r²SCAN, whole hole": -0.04, "r²SCAN, half a hole": 0.24, "LAK, whole hole": 0.14}, "mean energy": {"r²SCAN, whole hole": -0.1, "r²SCAN, half a hole": -0.18, "LAK, whole hole": -0.1}}, "run_times": ["r²SCAN ground state, with core levels and field gradients, in VASP, 2 runs (152 to 153 atoms): 495 to 571 s each on 16 vCPUs (AMD EPYC, Intel Xeon).", "r²SCAN single point with a core hole, and its absorption at that density, in VASP, 2 runs (152 to 153 atoms): 1,447 to 1,558 s each on 16 vCPUs (AMD EPYC, Intel Xeon).", "r²SCAN single point with half a core hole, and its absorption at that density, in VASP, 2 runs (152 to 153 atoms): 1,333 to 2,035 s each on 16 vCPUs (AMD EPYC).", "LAK single point with a core hole, and its absorption at that density, in VASP, 2 runs (152 to 153 atoms): 1,520 to 1,901 s each on 16 vCPUs (AMD EPYC, Intel Xeon).", "LAK ground state, with core levels and field gradients, in VASP, 2 runs (152 to 153 atoms): 523 to 768 s each on 16 vCPUs (AMD EPYC, Intel Xeon)."]}